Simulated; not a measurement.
{"formula": "RbTl2In3Cl6", "space_group": "C2/m", "property": "orbital make-up of the electronic states", "method": {"name": "r²SCAN+rVV10, with Löwdin's projections of the states", "program": "our DFT code", "known_error": "In our tests on 61 crystals, our DFT code and VASP agreed within 0.05 eV on a centre and 1 point on a share nine times in ten, but another choice of orbitals often changes a share by 10 to 60% of itself, and typically moves a centre by 0.1 eV, or by 0.3 for an early metal's d and 0.7 for a metal's p."}, "notes": ["Our DFT code projects the states on free atoms' orbitals, made orthogonal by Löwdin's method, and our own script averages over energy, so counts and shares are approximate.", "A shell's centre is the mean energy of the middle 80% of its filled states, over all its element's atoms, and its marks are the means around their 10% and 90% points. Its count includes its share of the bonds, so a formally empty shell has one too.", "Energies are from the valence-band top, and states are counted down to −17 eV. A shell may have gaps between its marks, so its centre is a mean and needn't be a level. Weight in a distant band can pull a mark far out, and the centre too.", "The shares of the highest filled and the lowest empty state are means over any states that are degenerate with them. Those within 0.3 eV can differ, since a flatter band nearby can outweigh that state.", "The rest of the states lies in shells that aren't named, such as most elements' outer s, or in no orbital, as between the atoms. Most metals' empty p shells aren't projected on, so their neighbours' counts and shares take in part of that weight.", "These states are calculated without spin–orbit coupling, which would split In 5p, Rb 4p and Tl 6p.", "The remaining notes are on the crystal's structure and ground state.", "Without spin–orbit coupling, the gap in r²SCAN+rVV10 of a halide of Tl or Pb is typically about 10% too narrow.", "With spin–orbit coupling a gap in r²SCAN+rVV10 is usually too narrow, so it needn't be nearer the real one than the gap without."], "values": {"filled_shells": {"Rb 4p": {"electrons_per_atom": 6.0, "centre_eV": -10.19, "lower_mark_eV": -10.2, "upper_mark_eV": -10.2}, "Tl 6s": {"electrons_per_atom": 1.9, "centre_eV": -4.04, "lower_mark_eV": -5.3, "upper_mark_eV": -1.2}, "Tl 6p": {"electrons_per_atom": 0.8, "centre_eV": null, "lower_mark_eV": null, "upper_mark_eV": -1.5}, "In 5s": {"electrons_per_atom": 1.9, "centre_eV": -2.28, "lower_mark_eV": -4.4, "upper_mark_eV": -0.3}, "In 5p": {"electrons_per_atom": 0.8, "centre_eV": null, "lower_mark_eV": null, "upper_mark_eV": -2.3}, "Cl 3p": {"electrons_per_atom": 5.5, "centre_eV": -2.76, "lower_mark_eV": -4.2, "upper_mark_eV": -1.3}}, "shares_within_0.3_eV_of_the_valence_band_top_percent": {"Cl 3p": 47, "In 5s": 41, "Tl 6s": 8, "Tl 6p": 1, "In 5p": 1, "the rest": 2}, "shares_within_0.3_eV_of_the_conduction_band_bottom_percent": {"In 5p": 48, "Tl 6p": 34, "Cl 3p": 3, "In 5s": 1, "the rest": 14}, "shares_of_the_highest_filled_state_percent": {"Cl 3p": 48, "In 5s": 40, "Tl 6s": 11, "the rest": 2}, "shares_of_the_lowest_empty_state_percent": {"In 5p": 47, "Tl 6p": 37, "Cl 3p": 1, "the rest": 15}}, "structure": {"cell": {"a": 7.823, "b": 13.512, "c": 7.797, "beta": 109.44}, "sites": [["Rb", "2a", 0, 0, 0], ["Tl", "4g", 0, 0.3326, 0], ["In", "2d", 0, 0.5, 0.5], ["In", "4h", 0, 0.1658, 0.5], ["Cl", "4i", 0.2578, 0, 0.7542], ["Cl", "8j", 0.2448, 0.3313, 0.7433]], "relaxed_in": "r²SCAN+rVV10", "starting_structure": "a calculated one from the Alexandria database"}, "ground_state": {"method": "r²SCAN+rVV10", "program": "our DFT code", "energy_above_hull_meV_per_atom": 94, "magnetic_order": "none"}, "notes_on_the_results": {"notes": ["Part of Tl 6p lies far down, among the s bands, which pull its lower mark down to −15.0 eV, and can pull its centre too, which comes out at −5.07 eV, so neither is given as a value.", "Part of In 5p lies far down, among the s bands, which pull its lower mark down to −14.9 eV, and can pull its centre too, which comes out at −4.92 eV, so neither is given as a value.", "The highest energy at which Rb 4p holds most of the states is −10.17 eV, and the next band begins 4.75 eV above that."]}, "run_times": {"this_property": ["Our DFT code, r²SCAN+rVV10 single point with density of states (12 atoms, 4×4×4 k-mesh, 648-point k-mesh for the density of states): 58 s on 16 vCPUs (Intel Xeon)."]}}